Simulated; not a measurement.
{"formula": "Sr2(CN2)Cl2", "space_group": "C2/m", "property": "point defect", "of": {"defect": "Si on N's site"}, "method": {"name": "HSE06 supercell at one k-point, with the atoms held where r²SCAN left them after a search in PBEsol, and corrected for its size", "program": "VASP 6.6.1, with our DFT code for the band gap and the permittivities, and pydefect 0.10.1 for the correction", "known_error": "Only two deep acceptors' levels were checked, which were 0.06 and 0.13 eV deeper than measured; it binds localised holes less deeply than our study in r²SCAN, by up to 2 eV in the widest gaps."}, "notes": ["Charges from +3 to −1 were calculated, in a supercell of 56 atoms whose images lie 11.2 Å apart. There, at one mean-value k-point, away from Γ, VASP relaxed 16 defect structures with PBEsol, and then, with r²SCAN, the best at each charge that the defect held. A relaxation stops, often at its first step in the second functional, once it is predicted to gain under 4 meV more in the first or 8 meV in the second, and that gain is counted. One that runs out of steps may have up to 50 meV left. The size correction (after Kumagai and Oba) uses a static permittivity of 6.3 to 7.9 by axis.", "VASP then ran HSE06 on six of the defect's structures and on the perfect cell, with the atoms held. Those are the states that were stable in r²SCAN or might become so, and the hybrid hasn't tested any other charge. The valence-band top is the perfect cell's highest level, moved by r²SCAN's step from its k-point to the true top, and the gap of 5.5 eV is HSE06's by our DFT code.", "The remaining notes are on the crystal's structure and ground state.", "The gap in r²SCAN is typically 20 to 30% too narrow, by our tests."], "caution": "Some of these results are doubtful; see the notes after them.", "values": {"host_band_gap_eV": 5.46, "stable_charges": [3, 1, 0, -1], "further_charges_may_be_stable": true, "transition_levels": [{"charges": "+3/+1", "above_valence_band_eV": 1.91, "below_conduction_band_eV": 3.56}, {"charges": "+1/0", "above_valence_band_eV": 2.23, "below_conduction_band_eV": 3.23}, {"charges": "0/-1", "above_valence_band_eV": 3.15, "below_conduction_band_eV": 2.31}]}, "structure": {"cell": {"a": 9.655, "b": 4.267, "c": 7.275, "beta": 97.98}, "sites": [["Sr", "4i", 0.3179, 0, 0.2284], ["C", "2a", 0, 0, 0], ["N", "4i", 0.1151, 0, 0.946], ["Cl", "4i", 0.37, 0, 0.6488]], "relaxed_in": "r²SCAN", "starting_structure": "a measured one from the Crystallography Open Database"}, "ground_state": {"method": "r²SCAN", "program": "our DFT code", "energy_above_hull_meV_per_atom": 0, "magnetic_order": "none"}, "notes_on_the_results": {"notes": ["As the Fermi level rises through the gap, the defect's charge goes from +3 to +1, then 0, then −1. (+3/+1) lies 1.91 eV above the valence-band top and 3.56 eV below the conduction-band bottom. It takes more than one electron at once (negative U), and there the charge +2 lies 0.19 eV higher. (+1/0) lies 2.23 eV above the valence-band top and 3.23 eV below the conduction-band bottom. (0/−1) lies 3.15 eV above the valence-band top and 2.31 eV below the conduction-band bottom.", "Counting from the valence-band top, the study from r²SCAN's energies, in the same gap, has (+3/+1) at 1.81 eV; (+1/0) unsettled at 1.83 eV; (0/−1) at 3.41 eV. That study's energy at a charge of 0 isn't plain r²SCAN's, whose self-interaction tends to spread a carrier. The trapped hole's energy is taken from its orbital, as calculated in the same structure without that carrier.", "At a charge of −1, it has 1 C at 1.70 Å, where N had 1 C at 1.23 Å, and lies 0.5 Å off the site, and one N atom has moved 0.8 Å away from the defect's site. At a charge of 0, with one unpaired electron and 77% of the atoms' spin on one Si and one N, it has 1 C at 1.73 Å, where N had 1 C at 1.23 Å, and lies 0.4 Å off the site. At a charge of +1, it has 1 C at 1.82 Å and 1 N at 1.88 Å, where N had 1 C at 1.23 Å, and lies 0.7 Å off the site, and one Sr atom has moved 0.9 Å away from the defect's site. At a charge of +3, it has 2 N at 1.79 Å and 1 C at 1.99 Å, where N had 1 C at 1.23 Å, and lies 1.3 Å off the site, and one C atom has moved 0.9 Å off its site.", "At a charge of +1, HSE06 leaves a force of 0.8 eV/Å, net of any in the perfect cell, on an atom, so that state might gain up to some tenths of an eV by relaxing. With self-interaction taken out, the study in r²SCAN traps a hole 3.41 eV from the valence-band top, at a charge of 0. Methods can differ by half an eV or more on such a carrier, even on one structure.", "No charge more positive than +3 was calculated, though it may reach one, so a level may be missing. Only the nearest neighbours are listed, so longer bonds may be left out.", "HSE06 often makes so wide a gap too narrow, by a few tenths of an eV or, in the widest, by over 2 eV, so levels may lie further from one edge or both than is given, and one just inside the true gap may be missed."]}, "run_times": {"this_property": ["Our DFT code, r²SCAN single point (7 atoms, 72 k-points): 5 s on 4 vCPUs (AMD EPYC).", "Our DFT code, HSE06 single point with band energies (7 atoms, 36 k-points, bands at 3 k-points): 30 s on 16 vCPUs (Intel Xeon).", "Our DFT code, r²SCAN single point with band energies (7 atoms, 162 k-points, bands at 4 k-points): 5 s on 4 vCPUs (AMD EPYC).", "Our DFT code, r²SCAN DFPT Γ-point phonons, permittivity and Born charges with their ground state (7 atoms, 72 k-points, further k-points of its own for the field's response): 8 s on 16 vCPUs (AMD EPYC).", "pydefect, finite-size charge corrections, 29 runs: 1 to 5 s each on 4 vCPUs, summing to 69 s.", "Its runs, timed or not, include those on the perfect crystal, and the semilocal search for the defect's structures."]}}